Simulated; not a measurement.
{"formula": "BaO", "space_group": "Fm-3m", "property": "the elastic constants, and the bulk, shear and Young's moduli", "method": {"name": "small strains, starting from the crystal as relaxed in revPBE+D3", "program": "our DFT code", "run_in": "revPBE+D3", "as_run": ["Our DFT code strained the relaxed crystal, in revPBE+D3."], "in_general": "The cell is strained slightly along each independent direction, its atoms are relaxed, and the elastic constants are read from the stresses, in the ground state's own method and magnetic order. The moduli are Hill's means for a dense polycrystal at 0 K. They say how a perfect crystal gives at first, and nothing of when it yields or breaks. Our DFT code, VASP or ABINIT gives the forces and stresses, and our own scripts fit the constants to them. Outside our DFT code they also relax the atoms, and they correct VASP's stress for its cutoff."}, "notes": ["Our DFT code strained the relaxed crystal, in revPBE+D3."], "structure": {"cell": {"a": 5.541}, "sites": [["Ba", "4a", 0, 0, 0], ["O", "4b", 0.5, 0.5, 0.5]], "relaxed_in": "revPBE+D3", "starting_structure": "a measured one from the Crystallography Open Database"}, "values": {"bulk_modulus_in_GPa": 71, "shear_modulus_in_GPa": 36, "Young's_modulus_in_GPa": 93}, "notes_on_the_results": {"notes": ["Elastic constants in GPa (atoms relaxed under strains of about 1%): C₁₁ = 124, C₁₂ = 43.9, C₄₄ = 34.2.", "A polycrystal, by Hill's mean: bulk modulus 70.5 GPa, shear modulus 36.4 GPa, Young's modulus 93.1 GPa, Poisson's ratio 0.28."]}, "run_times": {"this_calculation": ["Our DFT code, revPBE+D3 relaxation in a fixed cell for the elastic constants, 2 runs (2 atoms, 432 k-points, 1 step): 1 s each on 4 vCPUs (Intel Xeon)."]}}